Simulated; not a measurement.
{"formula": "BaAlGeF", "space_group": "P4/nmm", "property": "band gap", "method": {"name": "HSE06, without phonons or spin–orbit coupling", "program": "dft", "known_error": "In our tests HSE06 closed several narrow gaps, of up to 0.3 eV, and an optical one of 0.75 eV. A zero can also be false where the real crystal has a lower symmetry."}, "notes": ["The calculation keeps the crystal's symmetry, so it could miss a gap that needs orbitals or charges to order, or atoms to pair."], "caution": "The crystal's structure or ground state is in some doubt; see the notes after the results.", "values": {"band_gap_eV": 0.0}, "structure": {"origin_choice": 2, "cell": {"a": 4.227, "c": 9.893}, "sites": [["Ba", "2c", 0.25, 0.25, 0.3418], ["Al", "2a", 0.75, 0.25, 0], ["Ge", "2c", 0.25, 0.25, 0.8452], ["F", "2b", 0.75, 0.25, 0.5]], "relaxed_in": "r²SCAN", "starting_structure": "a calculated one from the Materials Project"}, "ground_state": {"method": "r²SCAN", "program": "dft", "energy_above_hull_meV_per_atom": 0, "band_gap_eV": 0.0, "magnetic_order": "none"}, "notes_on_the_results": {"notes": ["The valence and conduction bands overlap, by at least 0.16 eV.", "The remaining notes are on the crystal's structure and ground state.", "The ground state's bands, in r²SCAN, touch or overlap only slightly, and that functional can close a real gap."]}, "run_times": {"this_property": ["HSE06 single point with band energies (8 atoms, 147 k-points, bands at 5 k-points): 51 s on 16 vCPUs (AMD EPYC)."]}}